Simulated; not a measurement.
{"formula": "ZnIn2TeS3", "space_group": "P1", "property": "band gap under pressure", "method": {"name": "r²SCAN+rVV10, from cells of slightly less and more volume with the shape and atoms relaxed, at 0 K", "program": "dft", "known_error": "In our tests of r²SCAN on nine mostly stiff crystals without moments, the gap's dE/d ln V was on average 1.0 eV from the measured one and its dE/dP 7 meV per GPa, though a soft crystal's error per GPa can be many times that."}, "notes": ["The slopes leave out spin–orbit coupling, which can change them.", "The remaining notes are on the crystal's structure and ground state.", "The gap in r²SCAN+rVV10 is typically 20 to 30% too narrow, by our tests."], "caution": "Some of these results are doubtful; see the notes after them.", "values": {"gap_slope_with_pressure_meV_per_GPa": 24.1, "gap_slope_with_log_volume_eV": -0.94, "least_direct_gap_slope_with_log_volume_eV": -0.94, "hydrostatic_bulk_modulus_GPa": 38.9}, "structure": {"cell": {"a": 5.636, "b": 5.672, "c": 6.837, "alpha": 112.42, "beta": 112.2, "gamma": 91.64}, "sites": [["Zn", "1a", 0, 0, 0], ["In", "1a", 0.5124, 0.4818, 0.9941], ["In", "1a", 0.7378, 0.2176, 0.4791], ["Te", "1a", 0.1402, 0.6466, 0.703], ["S", "1a", 0.3581, 0.3534, 0.2422], ["S", "1a", 0.6344, 0.0946, 0.7533], ["S", "1a", 0.8934, 0.8575, 0.2417]], "relaxed_in": "r²SCAN+rVV10", "starting_structure": "a calculated one from the Open Quantum Materials Database"}, "ground_state": {"method": "r²SCAN+rVV10", "program": "dft", "energy_above_hull_meV_per_atom": 46, "band_gap_eV": 1.52, "band_gap_with_spin_orbit_eV": 1.48, "magnetic_order": "none"}, "notes_on_the_results": {"notes": ["With 2% less and more volume (steps of 0.02 in ln V), and the shape and atoms relaxed, the pressure changes by +0.81 and −0.75 GPa, which is a bulk modulus of 38.9 GPa. Each 1% of volume changes a by 0.35%, b by 0.31% and c by 0.23%, and the angles too.", "The r²SCAN+rVV10 gap changes by +16 meV when squeezed and by −22 meV when stretched, so dE/d ln V is −0.94 eV and dE/dP is 24.1 meV per GPa.", "The gap stays direct, so the least direct gap has nearly the same slope.", "A slope of under 1 eV in the volume is within the method's error, so even its sign is unsure."]}, "run_times": {"this_property": ["r²SCAN+rVV10 relaxation in a fixed cell, 9 runs (7 atoms, 294 k-points): from 15 s (1 step) to 43 s (5 steps) on 16 vCPUs (AMD EPYC), summing to 4.5 min.", "r²SCAN+rVV10 single point with band energies, 3 runs (7 atoms, 4×4×4 k-mesh): from 8 s (bands at 96 k-points) to 13 s (bands at 92 k-points) on 16 vCPUs (AMD EPYC), summing to 30 s.", "Together these used 81 vCPU-minutes."]}}